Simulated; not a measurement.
{"formula": "AgHfSi2O7", "space_group": "C2", "property": "lattice thermal conductivity", "of": {"temperature_K": 600}, "method": {"name": "the phonons' Boltzmann equation with three-phonon, four-phonon and isotope scattering but none by spins, and wave-like tunnelling between branches, on forces from r²SCAN", "program": "The DFT code, phono3py 4.13 and FourPhonon 1.3, with our own scripts for the force constants", "known_error": "In our tests near 300 K, some in PBEsol, crystals that were too anharmonic for this method or had imaginary modes came out at 0.3 to 4 times the measured value."}, "notes": ["The crystal is taken as perfectly ordered, and any mixing of its elements on one kind of site, as in a solid solution, would usually lower the conductivity, and greatly if their masses differ widely.", "The forces are those of the antiferromagnetic state that was calculated, at 0 K. Heat that the spins carry is left out, and so is their scattering of phonons. That scattering would lower the lattice's part, above all where the spins are disordered. In our test at 300 K, MnF₂, MnO and MnTe, and NiO and Fe₂O₃ with a U, came out at 0.7 to 1.4 times their measured conductivities, but Cr₂O₃ at 3.4 times.", "Wavevectors q are in the reciprocal axes of the conventional cell. After ≡ comes the shortest equivalent one.", "The values leave out spin–orbit coupling.", "The remaining notes are on the crystal's structure and ground state.", "r²SCAN can choose the wrong magnetic order, or give one to a crystal that really has none."], "caution": "Some of these results are doubtful; see the notes after them.", "values": {"conductivity_W_per_m_K": null}, "structure": {"cell": {"a": 6.818, "b": 8.541, "c": 4.752, "beta": 103.63}, "sites": [["Ag", "2a", 0, 0, 0], ["Hf", "2a", 0, 0.617, 0], ["Si", "4c", 0.204, 0.2898, 0.414], ["O", "2b", 0, 0.229, 0.5], ["O", "4c", 0.1215, 0.8006, 0.2857], ["O", "4c", 0.1699, 0.4562, 0.2519], ["O", "4c", 0.2444, 0.6532, 0.8011]], "relaxed_in": "r²SCAN", "starting_structure": "a calculated one from the Open Quantum Materials Database"}, "ground_state": {"method": "r²SCAN", "program": "dft", "energy_above_hull_meV_per_atom": 63, "magnetic_order": "antiferromagnetic"}, "notes_on_the_results": {"notes": ["The conductivity isn't settled, since at 600 K the calculated widths of its phonons are on average 9.5% of their frequencies, and we trust this perturbation theory only up to 8%. The fitted force constants give no imaginary phonon.", "The solution itself came to 1.43 W/(m K), as a mean over directions. That and the figures below may be far off, and count as no values. In our tests, crystals that were too anharmonic mostly came out at 0.4 to 0.9 times their measured conductivities, but CuI at 4 times. The force constants were fitted to the forces in 70 randomly displaced supercells, with Born charges found by perturbation theory with PBEsol+U, on the crystal as relaxed in that, with a U of 5 eV on Ag.", "By direction, the solution came to 1.37 W/(m K) along a, 1.31 along b and 1.57 along c, and its principal values are 1.31, 1.36 and 1.61. The lowest lies along b.", "The heat capacity is 3.00 MJ/(m³ K). In displacements as large as classical thermal motion's, the cubic forces are 20% of the harmonic ones. The strongest bonds set that figure, which says little of a loosely held atom. Over all the modes, most of which carry little heat, the phonons' widths are on average 9.5% of their frequencies. Four-phonon collisions make 21% of the scattering of those that carry the heat.", "Half of the heat is carried by phonons below 78 cm⁻¹, and nine tenths below 347, in a spectrum that reaches 1107 and whose widest gap runs from 723 to 842. Half is carried by free paths of over 3.4 nm, in modes that hold 1.1% of the heat capacity. Half is carried by phonons that are faster than 3.0 km/s, and half by those that live longer than 1.1 ps. These medians follow whichever modes still carry the heat, so more scattering can raise them.", "By frequency, in steps of 50 cm⁻¹ from zero, the shares of the heat are 27, 41, 12, 4, 2, 2, 2, 2, 2 and 2%, with 4% above 500. By branch, counted from the lowest at each wavevector, the first 6 carry 5, 31, 17, 20, 3 and 3%, and the other 27 together 21%.", "These are the 8 modes with the largest shares of the heat on this mesh of 770 wavevectors, each with its number of equivalent wavevectors, its frequency, speed and lifetime, and their joint share: branch 2 at q = (1/7, 0, −1/11), ×2, 26 cm⁻¹, 3.2 km/s, 46 ps, 7.2%; branch 2 at q = (0, 1/5, 1/11), ×4, 30 cm⁻¹, 3.1 km/s, 15 ps, 4.3%; branch 4 at q = (0, 1/5, 0), ×2, 51 cm⁻¹, 6.3 km/s, 5.4 ps, 4.1%; branch 4 at q = (0, 1/5, 1/11), ×4, 72 cm⁻¹, 6.3 km/s, 2.5 ps, 3.0%; branch 2 at q = (0, 0, 1/11), ×2, 26 cm⁻¹, 4.1 km/s, 9.0 ps, 2.2%; branch 4 at q = (1/7, 1/5, 0), ×4, 70 cm⁻¹, 6.2 km/s, 1.9 ps, 2.2%; branch 2 at q = (1/7, 0, 0), ×2, 29 cm⁻¹, 3.5 km/s, 5.7 ps, 1.1%; branch 2 at q = (0, 1/5, 0), ×2, 27 cm⁻¹, 3.6 km/s, 4.5 ps, 1.1%. The modes nearest Γ also stand for the longer waves that the mesh misses, so their shares, and those of the lowest frequencies, depend on the mesh. The four-phonon rates are sampled at random, so the lifetime and share of a mode that is scattered mostly that way can be far off.", "It would be 27% higher without four-phonon scattering, the same with one isotope of each element, and 1% lower by relaxation times, which treat every collision as resisting the flow. Tunnelling between modes gives 37% of it, or 0.53 W/(m K), which is left out of the shares of the heat above. Our own correction for the longest sound waves, which phono3py's mesh samples poorly, gives 8% of the conductivity. In grains of 100 nm, whose walls scatter every phonon, it is 1.32 W/(m K), or 92% as much. That includes 0.53 W/(m K) of tunnelling, which was calculated again with the walls' scattering added to the modes' widths. Of the heat in those grains, tunnelling aside, half is carried below 84 cm⁻¹ and nine tenths below 387, and the lowest three branches carry 50%. With tunnelling, the conductivity within such a grain is 1.30 W/(m K) along a, 1.19 along b and 1.40 along c. Tunnelling isn't calculated again for the mean values without four-phonon scattering and with one isotope of each element, but is held at 0.53 W/(m K).", "By the fitted force constants, the lowest optical mode at Γ is 23 cm⁻¹, with 73% of its kinetic energy on Ag and 13% on O; and the lowest mode of the waves that double the cell, at the zone-boundary point q = (1, 0, 0) ≡ (0, 1, 0), is 18 cm⁻¹, with 90% of its kinetic energy on Ag. Under 40 cm⁻¹ the fit can be off by tens of cm⁻¹, and can hide a weak instability. A mode can be low because its atoms are heavy, so these shares needn't show which atom is held most loosely.", "At 600 K its phonons are strongly damped. Heat then also shifts their frequencies, which is left out, and can change the value by a third or more.", "In its harmonic spectrum, by frozen waves, a mode at Γ or on the zone's boundary is too soft, beside the calculation's noise, to be sure of its frequency or that it's real.", "The remaining notes are on the crystal's structure and ground state.", "Without a U, the gap in r²SCAN of a compound with moments on an open d shell can be several times too narrow."]}, "run_times": {"this_property": ["Drawing of randomly displaced supercells: 3 s on 4 vCPUs (AMD EPYC).", "r²SCAN single point, 74 runs (spin-polarised): from 16 s (66 atoms, 2×2×2 k-mesh) to 83 s (110 atoms, 12 k-points) on 16 vCPUs (AMD EPYC), summing to 51 min.", "PBEsol+U single point, 4 runs (22 atoms, spin-polarised): from 10 s (20 k-points, light settings) to 16 s (36 k-points) on 4 vCPUs (AMD EPYC), summing to 52 s.", "PBEsol+U single point, 2 runs (22 atoms, spin-polarised): 18 s (160 k-points) and 21 s (144 k-points) on 16 vCPUs (AMD EPYC).", "PBEsol+U search for the lowest filling of the orbitals, 2 runs (22 atoms, 12 k-points, spin-polarised, light settings): 7 to 9 s each on 4 vCPUs (AMD EPYC).", "PBEsol+U relaxation (22 atoms, 72 k-points, spin-polarised, 6 steps): 22 s on 16 vCPUs (AMD EPYC).", "PBEsol+U single point with band energies, 3 runs (22 atoms, 144 k-points, spin-polarised): from 30 s (bands at 65 k-points) to 60 s (bands at 172 k-points) on 16 vCPUs (AMD EPYC), summing to 2.0 min.", "PBEsol+U DFPT permittivity and Born charges with their ground state (22 atoms, 90 k-points, further k-points of its own for the field's response, spin-polarised): 92 s on 16 vCPUs (AMD EPYC).", "phono3py and FourPhonon, phonon Boltzmann transport with three-phonon scattering and randomly sampled four-phonon processes, after a fit of force constants to given forces (11 atoms, 770 three-phonon q-points): 5.6 min on 16 vCPUs (Intel Xeon).", "Together these used 17 vCPU-hours."]}}